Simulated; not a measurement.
{"formula": "CaAu2Ge", "space_group": "Pnma", "property": "plasma frequency and Fermi velocity", "method": {"name": "r²SCAN", "program": "The DFT code and BoltzTraP2 26.3.1", "known_error": "In our tests on 28 metals, its plasma frequencies missed the measured ones by 13% in the median and were mostly too high, most of all in the magnets Fe and FeSn, at 1.7 and 2.6 times the measured."}, "notes": ["BoltzTraP2 interpolated the bands from 770 irreducible k-points. The sums over the Fermi surface are at 300 K, without spin–orbit coupling. The plasma frequency is Drude's, unscreened. All electrons are taken to have one mean free path λ, which isn't calculated. Correlations that make electrons heavier are left out."], "values": {"plasma_frequency_eV": 3.84, "rms_fermi_velocity_1e5_m_per_s": 5.14, "resistivity_times_mean_free_path_1e-16_ohm_m2": 18.5, "lowest_plasma_frequency_eV": 3.29, "highest_plasma_frequency_eV": 4.25, "resistivity_times_mean_free_path_along_best_axis_1e-16_ohm_m2": 14.3, "resistivity_times_mean_free_path_along_worst_axis_1e-16_ohm_m2": 25.2}, "structure": {"cell": {"a": 6.921, "b": 4.505, "c": 10.356}, "sites": [["Ca", "4c", 0.2357, 0.25, 0.1627], ["Au", "4c", 0.2982, 0.25, 0.4572], ["Au", "4c", 0.4634, 0.25, 0.8839], ["Ge", "4c", 0.0838, 0.25, 0.8543]], "relaxed_in": "r²SCAN", "starting_structure": "a calculated one from the Alexandria database"}, "ground_state": {"method": "r²SCAN", "program": "dft", "energy_above_hull_meV_per_atom": 37, "magnetic_order": "none"}, "notes_on_the_results": {"notes": ["The plasma frequency is 4.25 eV along b, 3.92 along c and 3.29 along a, with a root mean square of 3.84. On their own k-mesh, these sums have 0.43 states per eV and atom at the Fermi level.", "The resistivity times λ is 14.3 × 10⁻¹⁶ Ω m² along b, 18.9 along c and 25.2 along a, with a harmonic mean of 18.5."]}, "run_times": {"this_property": ["r²SCAN single point with band energies, 8 runs (16 atoms, 144 k-points): from 13 s (bands at 54 k-points) to 41 s (bands at 320 k-points) on 16 vCPUs (AMD EPYC), summing to 3.8 min.", "BoltzTraP2, band interpolation and Boltzmann transport, 4 runs (16 atoms, 10 bands): from 4 s (126 irreducible k-points) to 11 s (770 irreducible k-points) on 4 vCPUs (AMD EPYC), summing to 26 s.", "Together these used 62 vCPU-minutes."]}}